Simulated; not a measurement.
{"series": "H that takes the H off one passivated site (at H107, a dangling bond on Ge, backed by two Si and one Ge) in a stack of SiO₂ on relaxed Si₀.₂₅Ge₀.₇₅(001), by that H", "what_changes": "that H", "about": "These values are gathered from the members' own records, and the series may have further members that aren't given here. A pair of members is compared in the methods that have both. The methods disagree on it if two put it in opposite orders, each by more than any stated margin, and it's otherwise too close to tell if one is within that margin. Signs are counted likewise. A percentage is null where the mean size is within the margin. Agreement between methods doesn't show that they're right.", "quantities": [{"quantity": "the barrier from the start, in eV", "methods_and_checks": ["Plane-wave PAW DFT, with waves that fade out about a cutoff of 510 eV and end at 561, the one k-point (¼, ¼, ¼) and 0.01 eV of Gaussian smearing. A learned potential proposed each route, and r²SCAN and HSE06 each relaxed its ends and its elastic band, unless a member's note says otherwise. The other hybrids are single points on HSE06's path, and the other functionals on r²SCAN's. Each member has its own lowest route, so the partner atoms can differ, as well as what the series changes. A route has a start and an end. Each is this route's own local minimum, with the reactants or the products side by side, and their lowest form can lie well under it. A site alone was relaxed once from the clean stack's structure, with no search for lower forms. Against 10 measured activation energies of H₂'s reaction with dangling bonds and of the H's loss, with zero-point terms, HSE06 was 0.35 eV off on average (16% of their size). That missed our marks, but beat predicting no change between like cases. The others' mean misses were: HISS 0.36 eV (17%), r²SCAN 0.39 eV (18%). At the Si and Ge of a channel, its barriers counted from H₂ in the gas were on average 0.33 eV too low (21%), and its energies to free an H atom 0.48 eV too high (18%). Some of the measured barriers count from H₂ dissolved in the oxide, which could move that first error by 0.1 eV (6%) either way. Those are all in Si, SiGe, SiC or SiO₂, and no other material's, passivant's or step's energy was checked. For SiO₂ on relaxed Si₀.₂₅Ge₀.₇₅(001), the HSE06 barrier for electrons from Si₀.₂₅Ge₀.₇₅ into amorphous SiO₂, as a mean over its interfaces, is 0.81 eV (26%) under one laboratory's measurement. On SiO₂ on relaxed Si₀.₂₅Ge₀.₇₅(001): The alloy's order has two planes of pure Ge and two of half Ge in turn, which a trend with depth will follow."], "members": [{"member": "H in a bond of the channel, with the charge +1", "note": "The step is Ge–H + H in a bond of the channel → bare Ge + H₂, in a cell of charge +1. In r²SCAN another route's start, with the reactants placed otherwise, lies 0.06 eV under this one's, so the barrier from there is that much higher.", "HSE06": 0.8, "HISS": 0.95, "r²SCAN": 0.77}, {"member": "a proton on an anion", "note": "The step is Ge–H + H on an anion → bare Ge + H₂, in a cell of charge +1. In r²SCAN another route's start, with the reactants placed otherwise, lies 0.17 eV under this one's, so the barrier from there is that much higher.", "HSE06": 0.15, "HISS": 0.25, "r²SCAN": 0.07}], "agreement": {"margin": 0.05, "all methods": {"on_each_member's_sign": {"agree": 2, "disagree": 0}, "on_each_pair's_order": {"agree": 1, "disagree": 0}}, "HISS against HSE06": {"on_each_member's_sign": {"agree": 2, "disagree": 0}, "on_each_pair's_order": {"agree": 1, "disagree": 0}, "mean_difference": 0.125, "mean_absolute_difference_as_percent_of_the_mean_size": 26.3, "mean_absolute_difference_in_changes_between_members_as_percent_of_their_mean_size": 7.7}, "r²SCAN against HSE06": {"on_each_member's_sign": {"agree": 2, "disagree": 0}, "on_each_pair's_order": {"agree": 1, "disagree": 0}, "mean_difference": -0.055, "mean_absolute_difference_as_percent_of_the_mean_size": 11.6, "mean_absolute_difference_in_changes_between_members_as_percent_of_their_mean_size": 7.7}}}, {"quantity": "the reverse barrier, in eV", "methods_and_checks": ["Plane-wave PAW DFT, with waves that fade out about a cutoff of 510 eV and end at 561, the one k-point (¼, ¼, ¼) and 0.01 eV of Gaussian smearing. A learned potential proposed each route, and r²SCAN and HSE06 each relaxed its ends and its elastic band, unless a member's note says otherwise. The other hybrids are single points on HSE06's path, and the other functionals on r²SCAN's. Each member has its own lowest route, so the partner atoms can differ, as well as what the series changes. A route has a start and an end. Each is this route's own local minimum, with the reactants or the products side by side, and their lowest form can lie well under it. A site alone was relaxed once from the clean stack's structure, with no search for lower forms. Against 10 measured activation energies of H₂'s reaction with dangling bonds and of the H's loss, with zero-point terms, HSE06 was 0.35 eV off on average (16% of their size). That missed our marks, but beat predicting no change between like cases. The others' mean misses were: HISS 0.36 eV (17%), r²SCAN 0.39 eV (18%). At the Si and Ge of a channel, its barriers counted from H₂ in the gas were on average 0.33 eV too low (21%), and its energies to free an H atom 0.48 eV too high (18%). Some of the measured barriers count from H₂ dissolved in the oxide, which could move that first error by 0.1 eV (6%) either way. Those are all in Si, SiGe, SiC or SiO₂, and no other material's, passivant's or step's energy was checked. For SiO₂ on relaxed Si₀.₂₅Ge₀.₇₅(001), the HSE06 barrier for electrons from Si₀.₂₅Ge₀.₇₅ into amorphous SiO₂, as a mean over its interfaces, is 0.81 eV (26%) under one laboratory's measurement. On SiO₂ on relaxed Si₀.₂₅Ge₀.₇₅(001): The alloy's order has two planes of pure Ge and two of half Ge in turn, which a trend with depth will follow."], "members": [{"member": "H in a bond of the channel, with the charge +1", "note": "The step is Ge–H + H in a bond of the channel → bare Ge + H₂, in a cell of charge +1. In r²SCAN another route's start, with the reactants placed otherwise, lies 0.06 eV under this one's, so the barrier from there is that much higher.", "HSE06": 0.88, "HISS": 0.96, "r²SCAN": 0.88}, {"member": "a proton on an anion", "note": "The step is Ge–H + H on an anion → bare Ge + H₂, in a cell of charge +1. In r²SCAN another route's start, with the reactants placed otherwise, lies 0.17 eV under this one's, so the barrier from there is that much higher.", "HSE06": 0.42, "HISS": 0.45, "r²SCAN": 0.43}], "agreement": {"margin": 0.05, "all methods": {"on_each_member's_sign": {"agree": 2, "disagree": 0}, "on_each_pair's_order": {"agree": 1, "disagree": 0}}, "HISS against HSE06": {"on_each_member's_sign": {"agree": 2, "disagree": 0}, "on_each_pair's_order": {"agree": 1, "disagree": 0}, "mean_difference": 0.055, "mean_absolute_difference_as_percent_of_the_mean_size": 8.5, "mean_absolute_difference_in_changes_between_members_as_percent_of_their_mean_size": 10.9}, "r²SCAN against HSE06": {"on_each_member's_sign": {"agree": 2, "disagree": 0}, "on_each_pair's_order": {"agree": 1, "disagree": 0}, "mean_difference": 0.005, "mean_absolute_difference_as_percent_of_the_mean_size": 0.8, "mean_absolute_difference_in_changes_between_members_as_percent_of_their_mean_size": 2.2}}}, {"quantity": "the reaction energy, in eV", "methods_and_checks": ["Plane-wave PAW DFT, with waves that fade out about a cutoff of 510 eV and end at 561, the one k-point (¼, ¼, ¼) and 0.01 eV of Gaussian smearing. A learned potential proposed each route, and r²SCAN and HSE06 each relaxed its ends and its elastic band, unless a member's note says otherwise. The other hybrids are single points on HSE06's path, and the other functionals on r²SCAN's. Each member has its own lowest route, so the partner atoms can differ, as well as what the series changes. A route has a start and an end. Each is this route's own local minimum, with the reactants or the products side by side, and their lowest form can lie well under it. A site alone was relaxed once from the clean stack's structure, with no search for lower forms. Against 10 measured activation energies of H₂'s reaction with dangling bonds and of the H's loss, with zero-point terms, HSE06 was 0.35 eV off on average (16% of their size). That missed our marks, but beat predicting no change between like cases. The others' mean misses were: HISS 0.36 eV (17%), r²SCAN 0.39 eV (18%). At the Si and Ge of a channel, its barriers counted from H₂ in the gas were on average 0.33 eV too low (21%), and its energies to free an H atom 0.48 eV too high (18%). Some of the measured barriers count from H₂ dissolved in the oxide, which could move that first error by 0.1 eV (6%) either way. Those are all in Si, SiGe, SiC or SiO₂, and no other material's, passivant's or step's energy was checked. For SiO₂ on relaxed Si₀.₂₅Ge₀.₇₅(001), the HSE06 barrier for electrons from Si₀.₂₅Ge₀.₇₅ into amorphous SiO₂, as a mean over its interfaces, is 0.81 eV (26%) under one laboratory's measurement. On SiO₂ on relaxed Si₀.₂₅Ge₀.₇₅(001): The alloy's order has two planes of pure Ge and two of half Ge in turn, which a trend with depth will follow."], "members": [{"member": "H in a bond of the channel, with the charge +1", "note": "The step is Ge–H + H in a bond of the channel → bare Ge + H₂, in a cell of charge +1. In r²SCAN another route's start, with the reactants placed otherwise, lies 0.06 eV under this one's, so the barrier from there is that much higher.", "HSE06": -0.09, "HISS": -0.01, "r²SCAN": -0.11}, {"member": "a proton on an anion", "note": "The step is Ge–H + H on an anion → bare Ge + H₂, in a cell of charge +1. In r²SCAN another route's start, with the reactants placed otherwise, lies 0.17 eV under this one's, so the barrier from there is that much higher.", "HSE06": -0.27, "HISS": -0.2, "r²SCAN": -0.36}], "agreement": {"margin": 0.05, "all methods": {"on_each_member's_sign": {"agree": 1, "disagree": 0, "too_close_to_tell": 1}, "on_each_pair's_order": {"agree": 1, "disagree": 0}}, "HISS against HSE06": {"on_each_member's_sign": {"agree": 1, "disagree": 0, "too_close_to_tell": 1}, "on_each_pair's_order": {"agree": 1, "disagree": 0}, "mean_difference": 0.075, "mean_absolute_difference_as_percent_of_the_mean_size": 41.7, "mean_absolute_difference_in_changes_between_members_as_percent_of_their_mean_size": 5.6}, "r²SCAN against HSE06": {"on_each_member's_sign": {"agree": 2, "disagree": 0}, "on_each_pair's_order": {"agree": 1, "disagree": 0}, "mean_difference": -0.055, "mean_absolute_difference_as_percent_of_the_mean_size": 30.6, "mean_absolute_difference_in_changes_between_members_as_percent_of_their_mean_size": 38.9}}}]}